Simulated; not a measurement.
{"formula": "Mg3Fe4V6O24", "space_group": "P-1", "property": "relaxed structure and formation energy", "method": {"name": "r²SCAN+U (U = 2.5 eV on Fe and 1 eV on V)", "program": "dft", "known_error": "On oxides and halides with a U in our tests, it missed measured formation enthalpies by 0.03 eV per atom and volumes by 1% on average. Its competing phases and elements may have used any of our builds. Put on one zero, their energies agreed within 0.13 meV per atom in nine of ten, but about one magnetic run in fifty ended in another state."}, "notes": ["The hull is built from a list of measured and predicted phases of these elements, in the same method. Most of those were relaxed by a learned potential and then loosely by DFT, which in a few left the potential's cell as it was.", "The energies of the metals with a U, and of O₂, F₂ and Cl₂, each have a shift that is fitted to measured formation enthalpies.", "A label such as Mg1 counts that element's sites, in the structure's order.", "The formation energy is relative to hcp Mg, Fe's fitted energy, V's fitted energy and O₂'s fitted energy.", "Our list of phases has no other structure of this formula, so none was compared.", "In our tests on oxides, the gap in r²SCAN with a U missed measured ones by 0.5 eV on average, and was about as often too wide as too narrow.", "r²SCAN+U can choose the wrong magnetic order, or give one to a crystal that really has none."], "caution": "Some of these results are doubtful; see the notes after them.", "values": {"formation_energy_eV_per_atom": -2.321, "energy_above_hull_meV_per_atom": 2, "band_gap_eV": 2.67, "gap_is_direct": false, "least_direct_gap_eV": 2.69, "density_g_per_cm3": 3.55, "volume_Å3_per_atom": 12.47, "magnetic_order": "antiferromagnetic", "kind_of_order_is_decided_in_this_method": true, "net_moment_μB_per_formula_unit": 0.0, "dimensions_of_bonding": 3, "is_polar": false, "nearest_neighbours_Å": {"V–O": 1.63, "Fe–O": 1.89, "Mg–O": 2.01}, "neighbours": {"Mg1": "6 O (2 at 2.02, 2 at 2.14 and 2 at 2.40 Å) [MgO₆ octahedron, uneven bonds, angles 82 to 98°]", "Mg2": "5 O at 2.01 to 2.08 Å [distorted MgO₅ trigonal bipyramid]", "Fe1 and Fe2": "6 O at 1.89 to 2.11 Å [FeO₆ octahedron, uneven bonds, angles 75 to 106°]", "V1, V2 and V3": "4 O at 1.63 to 1.76 Å [VO₄ tetrahedron, angles 106 to 112°]", "O1, O4, O6, O10 and O12": "1 V at 1.72 to 1.76 Å, 1 Fe at 1.98 to 2.09 Å and 1 Mg at 2.03 to 2.14 Å", "O2 and O9": "1 V at 1.74 to 1.76 Å and 2 Fe at 2.00 to 2.11 Å", "O3": "1 V at 1.63 Å and 1 Mg at 2.02 Å", "O5, O7 and O11": "1 V at 1.66 to 1.70 Å and 1 Fe at 1.89 to 1.97 Å (V–O–Fe 151 to 154°)", "O8": "1 V at 1.71 Å and 2 Mg at 2.01 and 2.40 Å"}, "shortest_distances_of_other_pairs_Å": {"Mg–Fe": 3.14, "Fe–Fe": 3.15, "Mg–V": 3.22, "Fe–V": 3.25, "V–V": 3.71, "Mg–Mg": 3.86}, "lowest_mixture_of_other_formulas": [{"formula": "Mg2V2O7", "space_group": "P2_1/c", "share_of_atoms": 0.446, "formation_energy_eV_per_atom": -2.691, "structure_is_from": "the Materials Project"}, {"formula": "Fe2V4O13", "space_group": "P2_1/c", "share_of_atoms": 0.385, "formation_energy_eV_per_atom": -2.169, "structure_is_from": "the Materials Project"}, {"formula": "Fe2O3", "space_group": "R-3c", "share_of_atoms": 0.169, "formation_energy_eV_per_atom": -1.703, "structure_is_from": "the Materials Project"}], "energy_above_that_mixture_meV_per_atom": 2}, "structure": {"cell": {"a": 6.657, "b": 8.053, "c": 9.738, "alpha": 105.12, "beta": 106.13, "gamma": 101.99}, "sites": [["Mg", "1a", 0, 0, 0], ["Mg", "2i", 0.2784, 0.7967, 0.2902], ["Fe", "2i", 0.0495, 0.7133, 0.5168], ["Fe", "2i", 0.3804, 0.4552, 0.1107], ["V", "2i", 0.0997, 0.5916, 0.8322], ["V", "2i", 0.225, 0.1559, 0.7739], ["V", "2i", 0.3953, 0.2271, 0.3707], ["O", "2i", 0.0123, 0.2142, 0.6666], ["O", "2i", 0.0692, 0.5518, 0.6421], ["O", "2i", 0.1194, 0.8017, 0.9141], ["O", "2i", 0.1313, 0.5357, 0.1527], ["O", "2i", 0.1866, 0.9384, 0.6922], ["O", "2i", 0.219, 0.1997, 0.9583], ["O", "2i", 0.2325, 0.2796, 0.4689], ["O", "2i", 0.2584, 0.0184, 0.2349], ["O", "2i", 0.332, 0.5361, 0.9225], ["O", "2i", 0.3589, 0.7692, 0.4995], ["O", "2i", 0.4425, 0.3753, 0.2789], ["O", "2i", 0.473, 0.2684, 0.7719]], "relaxed_in": "r²SCAN+U (U = 2.5 eV on Fe and 1 eV on V)", "before_relaxation": {"source": "a calculated one from the Materials Project", "space_group": "P-1", "cell": {"a": 6.765, "b": 8.196, "c": 9.953, "alpha": 105.4, "beta": 105.1, "gamma": 102.33}, "sites": [["Mg", "1a", 0, 0, 0], ["Mg", "2i", 0.2792, 0.7864, 0.2933], ["Fe", "2i", 0.042, 0.7101, 0.5159], ["Fe", "2i", 0.3803, 0.451, 0.107], ["V", "2i", 0.1037, 0.5966, 0.833], ["V", "2i", 0.2218, 0.1588, 0.7702], ["V", "2i", 0.4038, 0.2274, 0.3711], ["O", "2i", 0.0136, 0.2214, 0.6667], ["O", "2i", 0.074, 0.5561, 0.6435], ["O", "2i", 0.1242, 0.8091, 0.9147], ["O", "2i", 0.1316, 0.5279, 0.1523], ["O", "2i", 0.18, 0.9406, 0.6832], ["O", "2i", 0.2127, 0.1975, 0.9536], ["O", "2i", 0.2363, 0.2841, 0.4667], ["O", "2i", 0.277, 0.012, 0.2473], ["O", "2i", 0.3328, 0.5407, 0.9257], ["O", "2i", 0.3488, 0.7554, 0.4966], ["O", "2i", 0.4408, 0.3635, 0.2676], ["O", "2i", 0.4723, 0.2743, 0.7706]]}}, "notes_on_the_results": {"notes": ["A learned potential took the relaxation's first steps, and DFT finished it. Its relaxation looked for no distortion of lower symmetry, except any that an order of spins or orbitals brings. A separate calculation of its harmonic phonons, in the same method, gave an imaginary mode. That may mean that the crystal would distort at 0 K, but in a metal or a magnet it can also be only an error of that calculation. These values are for the structure as given.", "Through its 6 O, Mg1 shares corners with 2 Mg (Mg–O–Mg 122°), 2 Fe and 6 V. Through its 5 O, Mg2 shares edges with 2 Fe, and corners with 1 Mg (Mg–O–Mg 122°) and 5 V. Through its 6 O, Fe1 shares edges with 1 Mg and 1 Fe, and corners with 6 V. Through its 6 O, Fe2 shares edges with 1 Mg and 1 Fe, and corners with 1 Mg and 6 V. Through its 4 O, V1 shares corners with 2 Mg and 5 Fe. Through its 4 O, V2 shares corners with 3 Mg and 4 Fe. Through its 4 O, V3 shares corners with 3 Mg and 3 Fe.", "The relaxed crystal is itself among the listed phases, one from the Materials Project, and the Materials Project or the COD lists a sample in its space group.", "Occupations of the d shells' natural orbitals, out of 1 for each spin, with U = 2.5 eV on Fe and 1 eV on V: Fe1, majority 0.99 × 4, 0.98 and minority 0.25, 0.23, 0.10, 0.09, 0.08; Fe2, majority 0.99 × 4, 0.98 and minority 0.25, 0.23, 0.11, 0.09, 0.08; V1, majority 0.36, 0.34, 0.33, 0.29, 0.28 and minority 0.36, 0.35, 0.32, 0.29, 0.28; V2, 0.36, 0.34 × 2, 0.30, 0.28 in both spins. Other sites are left out.", "The band gap is indirect, from the zone-boundary point k = (0.5, 0, −0.5) to a point near k = (−0.36, 0.33, 0.44). The least direct gap lies at the zone-boundary point k = (0.5, 0, −0.5). Here k is in the reciprocal axes of the conventional cell."]}, "run_times": {"relaxation_and_ground_state": ["The learned potential PET-OMat, first guess at the structure, which DFT may not use (37 atoms): 14 s on 4 vCPUs (AMD EPYC).", "r²SCAN+U single point, 45 runs: from 10 s (37 atoms, 36 k-points, light settings) to 90 s (37 atoms, 96 k-points, spin-polarised) on 16 vCPUs, summing to 25 min.", "r²SCAN+U relaxation, 2 runs (37 atoms, 36 k-points, spin-polarised): 50 s (6 steps) and 58 s (5 steps) on 16 vCPUs (AMD EPYC).", "r²SCAN+U single point with band energies, 2 runs (37 atoms, 96 k-points, spin-polarised): 96 s (bands at 23 k-points) and 2.6 min (bands at 92 k-points) on 16 vCPUs (AMD EPYC).", "Together these used 8.2 vCPU-hours."]}}